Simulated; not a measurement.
{"formula": "CuHgCoF6", "space_group": "C2/c", "property": "altermagnetism and spin splitting", "method": {"name": "r²SCAN+U (U = 2.3 eV on Co)", "program": "dft", "known_error": "Its classing of a given order agreed with a second analysis for all 137 antiferromagnets in our tests, so it is as sure as the calculated order and structure."}, "notes": ["These values belong to the calculated collinear order, which may well not be the real one, and another order would have others.", "In the calculated order, spins are opposed in all of the Co–Cu pairs at 3.03 Å and in none at 3.14 Å. The real crystal's pattern can be another.", "The values leave out spin–orbit coupling.", "The remaining notes are on the crystal's structure and ground state.", "r²SCAN+U can choose the wrong magnetic order, or give one to a crystal that really has none."], "caution": "The crystal's structure or ground state is in some doubt; see the notes after the results.", "values": {"is_altermagnet": false, "largest_spin_moment_within_a_sphere_μB": 2.64}, "structure": {"cell": {"a": 5.562, "b": 8.968, "c": 9.711, "beta": 91.2}, "sites": [["Cu", "4e", 0, 0.337, 0.25], ["Hg", "4a", 0, 0, 0], ["Co", "4e", 0, 0.6749, 0.25], ["F", "8f", 0.1375, 0.4969, 0.3571], ["F", "8f", 0.1543, 0.1707, 0.874], ["F", "8f", 0.1777, 0.1877, 0.3494]], "relaxed_in": "r²SCAN+U (U = 2.3 eV on Co)", "starting_structure": "a calculated one from the Alexandria database"}, "ground_state": {"method": "r²SCAN+U", "program": "dft", "energy_above_hull_meV_per_atom": 34, "magnetic_order": "antiferromagnetic", "kind_of_order_is_decided_in_this_method": false}, "notes_on_the_results": {"notes": ["It isn't an altermagnet, since a translation takes one spin's atoms to the other's, which makes the two spins' bands the same at every k-point. None of the orders that were searched is one.", "The remaining notes are on the crystal's structure and ground state.", "The crystal's relaxation began in space group P-31c with 18 atoms in the primitive cell, and didn't keep that symmetry.", "The magnetic order is undecided, since the lowest states are too close to rank with confidence.", "The crystal has moments on Cu, which has no U, and in our tests on such compounds the gap in r²SCAN+U was typically a third of HSE06's."]}}